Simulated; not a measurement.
{"formula": "Y2MnFeSi2", "space_group": "P-4m2", "property": "magnetic ground state among collinear orders", "method": {"name": "r²SCAN", "program": "dft", "known_error": "On metals of V to Ni other than oxides and halides in our tests, it told rightly whether a magnet has a net moment or is an antiferromagnet in 82 of 96, made strong magnets' net moments 14% too large on average, and gave moments to 13 of 22 that have no magnetic order. Its competing phases and elements may have used any of our builds. Put on one zero, their energies agreed within 0.13 meV per atom in nine of ten, but about one magnetic run in fifty ended in another state."}, "notes": ["The moments are spins alone, and a site's is that within a sphere whose radius is about 0.4 of its atom's shortest bond.", "r²SCAN puts the magnetic metals Cr, Fe and Co too low in energy beside many of their compounds, so one that has been made can seem unstable, most of all where that element is among its competing phases.", "Plain r²SCAN's moments in the antiferromagnetic metals that we tested were about right where the measured ones are large, but 1 to 2 μB too high where those are about 2 μB or less. Plain r²SCAN also gives moments, small or large, to many metals that have no magnetic order."], "caution": "Some of these results are doubtful; see the notes after them.", "values": {"magnetic_order": "antiferromagnetic", "kind_of_order_is_decided_in_this_method": false, "net_moment_μB_per_formula_unit": 0.0, "site_moments_μB": {"Y": [0.06, -0.06], "Mn": [3.33, -3.33], "Fe": [2.54, -2.54], "Si": [0.05, -0.05, 0.01, -0.01]}, "list_of_orders": [{"order": "the ground state's order (spins opposed in half of the Fe–Mn pairs at 2.82 Å, half of the Mn–Mn pairs at 3.99 Å and all at 7.05 Å)", "energy_meV_per_magnetic_atom": -28}, {"order": "Fe opposed to Mn (spins opposed in all of the Fe–Mn pairs at 2.82 Å, none of the Mn–Mn pairs at 3.99 Å and none at 7.05 Å)", "energy_meV_per_magnetic_atom": -27}, {"order": "spins opposed in half of the Fe–Mn pairs at 2.82 Å, half of the Mn–Mn pairs at 3.99 Å and none at 7.05 Å", "energy_meV_per_magnetic_atom": -14.9}, {"order": "parallel spins", "energy_meV_per_magnetic_atom": 0}]}, "structure": {"cell": {"a": 3.989, "c": 7.05}, "sites": [["Y", "2g", 0, 0.5, 0.3352], ["Mn", "1a", 0, 0, 0], ["Fe", "1b", 0.5, 0.5, 0], ["Si", "2g", 0, 0.5, 0.7854]], "relaxed_in": "r²SCAN", "starting_structure": "a calculated one from the Open Quantum Materials Database"}, "ground_state": {"method": "r²SCAN", "program": "dft", "energy_above_hull_meV_per_atom": 58}, "notes_on_the_results": {"notes": ["By their coarse meshes of k-points, the list's energies can be several meV off.", "The magnetic order is undecided, since the lowest states are too close to rank with confidence. One of them has a net moment of 1.1 μB per formula unit, and the values are for another. Spins are opposed in half of the Fe–Mn pairs at 2.82 Å and in half of the Fe–Fe pairs at 3.99 Å. The spins form (101) layers 1.7 Å apart, two up and two down.", "This is the lowest state found from 21 collinear starts. The list's distances and energies, per Mn or Fe atom, are from rougher runs with fewer k-points, on one structure close to the final one. With the two compared states relaxed and with the full k-points, this state lies 19.0 meV per Mn or Fe atom below parallel spins. The list leaves out further states, from +25 up.", "In its magnetic order, a distortion strains the crystal by up to 0.9% and shifts atoms by up to 0.02 Å, which is averaged out in the structure that is given."]}}